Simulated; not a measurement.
{"formula": "Zn4Mn5Te3O18", "space_group": "C2/c", "property": "Bader charges", "method": {"name": "r²SCAN+U (U = 1.7 eV on Mn), with Bader's analysis of the density", "program": "our DFT code", "known_error": "In our tests on over 100 crystals, our DFT code's and VASP's mean charges of an element differed by 0.01 e in the median, and by about 0.3 e at most, in perchlorates, where our DFT code's match a calculation with all the electrons."}, "notes": ["Sites are numbered by element in the order of the structure's list, and are given only where an element's atoms differ by 0.05 e or more.", "A Bader charge is not an oxidation state: in a salt it's usually smaller, and in an alloy it also counts how the atoms share the space.", "Our own script averages the atoms' charges, and gives any maximum of the density on a bond between two like atoms of a non-metal or metalloid to those atoms.", "The values leave out spin–orbit coupling.", "The remaining notes are on the crystal's structure and ground state.", "In our tests on oxides of divalent Mn or Ni, the gap in r²SCAN with a U was mostly too narrow, by up to 1.8 eV.", "r²SCAN+U can choose the wrong magnetic order, or give one to a crystal that really has none."], "values": {"mean_charges_e": {"Zn": 1.36, "Mn": 1.55, "Te": 3.42, "O": -1.3}, "charges_of_unlike_sites_e": {"O1": -1.33, "O2": -1.29, "O3": -1.32, "O4": -1.27, "O5": -1.3, "O6": -1.31, "O7": -1.33, "O8": -1.28, "O9": -1.3}, "mean_basin_volumes_Å3": {"Zn": 10.3, "Mn": 10.4, "Te": 8.5, "O": 13.1}}, "structure": {"cell": {"a": 15.109, "b": 8.926, "c": 10.547, "beta": 92.43}, "sites": [["Zn", "8f", 0.0271, 0.3513, 0.054], ["Zn", "8f", 0.2037, 0.1445, 0.9257], ["Mn", "4e", 0, 0.8006, 0.25], ["Mn", "8f", 0.1408, 0.1365, 0.253], ["Mn", "8f", 0.1592, 0.2738, 0.5562], ["Te", "4a", 0, 0, 0], ["Te", "8f", 0.1634, 0.4981, 0.3052], ["O", "8f", 0.0715, 0.0294, 0.6519], ["O", "8f", 0.0755, 0.1629, 0.9444], ["O", "8f", 0.0668, 0.159, 0.4242], ["O", "8f", 0.0792, 0.4898, 0.4403], ["O", "8f", 0.1019, 0.3479, 0.2052], ["O", "8f", 0.1016, 0.3455, 0.7172], ["O", "8f", 0.2247, 0.3371, 0.3902], ["O", "8f", 0.2402, 0.3548, 0.8968], ["O", "8f", 0.2517, 0.4869, 0.6745]], "relaxed_in": "r²SCAN+U (U = 1.7 eV on Mn)", "starting_structure": "a calculated one from the Materials Project"}, "ground_state": {"method": "r²SCAN+U", "program": "our DFT code", "energy_above_hull_meV_per_atom": 24, "magnetic_order": "antiferromagnetic"}, "run_times": {"this_property": ["Our DFT code, r²SCAN+U single point with Bader charges (60 atoms, 60 k-points, spin-polarised): 5.1 min on 16 vCPUs (AMD EPYC)."]}}